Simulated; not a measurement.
{"formula": "BaSr2LaPd", "space_group": "P4/mmm", "property": "optical response and colour of a metal", "method": {"name": "r²SCAN", "program": "dft", "known_error": "In our tests on 21 metals, its reflectance near 633 nm missed the measured one by 4 percentage points in the median, but by 19 to 28 in copper, TiN and AuAl₂, and in an earlier test by 38 in VN."}, "notes": ["The spectrum is that of independent particles, without local fields or spin–orbit coupling. The free electrons' damping isn't calculated, but taken as 0.1 eV. The transitions between bands are smeared by 0.1 eV, and their lifetimes, which would smooth peaks and dips, are left out.", "A reflectance is a flat surface's at normal incidence, and the colour is that of its mirror reflection in daylight. They and ε are means over polarisations. The film is free-standing and has that mean ε, and the sunlight is AM1.5G. The sphere is far smaller than the wavelength, and a value for a range is a mean over photon energy.", "r²SCAN misplaces the f levels of La, so the transitions from or to them are unreliable.", "The lowest plasmon is taken as the first energy at which ε₁ rises through zero with an ε₂ under 2, or under 5 if that zero is sharp. The strongest peak of energy loss can lie far higher. Over 8 eV ε₁ often grazes zero, so the plasmon can be many eV wide, and another zero could have counted. Its energy hasn't been tested against measurement."], "structure": {"cell": {"a": 6.266, "c": 5.681}, "sites": [["Ba", "1a", 0, 0, 0], ["Sr", "2e", 0, 0.5, 0.5], ["La", "1c", 0.5, 0.5, 0], ["Pd", "1d", 0.5, 0.5, 0.5]], "relaxed_in": "r²SCAN", "starting_structure": "a calculated one from the Alexandria database"}, "values": {"unscreened_plasma_energy_of_free_electrons_eV": 2.16, "least_unscreened_plasma_energy_over_polarisations_eV": 2.04, "polarisation_of_plasmon_and_onset": "along c", "lowest_plasmon_eV": 8.05, "interband_onset_eV": null, "reflectance_percent": {"450 nm": 50, "550 nm": 55, "633 nm": 56, "650 nm": 56}, "permittivity_at_633_nm": {"ε1": -4.7, "ε2": 11}, "interband_ε2": {"0.5 eV": 49, "0.75 eV": 30, "1 eV": 24, "1.25 eV": 19, "1.5 eV": 15, "2 eV": 11, "3 eV": 4.3, "5 eV": 2.7}, "plasmonic_quality_−ε1/ε2_at_633_nm": 0.41, "colour_CIELAB": {"L*": 79, "a*": -1, "b*": 4, "C*": 5}, "sunlight_absorbed_by_an_opaque_piece_percent": 44, "daylight_through_a_10_nm_film_percent": 42, "width_of_hyperbolic_range_eV": 0.0, "absorption_of_a_small_sphere_in_water_um2_per_um3": {"400 to 700 nm": 40, "700 to 1350 nm": 8.4}, "mean_interband_ε2_from_800_to_2500_nm": 26}, "ground_state": {"method": "r²SCAN", "program": "dft", "energy_above_hull_meV_per_atom": 94, "magnetic_order": "none"}, "notes_on_the_results": {"notes": ["The free electrons' plasma energy is 2.16 eV (2.0 across c and 2.4 along c). The plasmon is given for light polarised along c, where the crystal conducts best. That polarisation's ε₁ first rises through zero at 0.57 eV, but with an ε₂ of 39 that is too damped to count as a plasmon. The lowest zero that is sharp, or has little loss, is the plasmon at 8.05 eV. By axis, the lowest plasmons are: 4.29 eV across c and none under 8 eV (a zero at 0.57 eV is too damped) along c.", "For light polarised along c, the ε₂ of the transitions between bands is already over 1 at 0.3 eV, the lowest energy that is looked at, so no onset is given. A clear window, in which it stays under 1 just above the plasmon, is looked for only where the plasmon lies under 5 eV.", "At 633 nm, depending on the polarisation, it reflects 58% across c and 51% along c, a contrast of 7 points.", "Between 0.5 and 5 eV, a small sphere of it in water absorbs with its most prominent peak at 3.93 eV, where its cross-section for each volume is 96 μm² per μm³ and ε is −1.4 + 2.3i for the polarisation that absorbs most. The sphere's plasmon needs ε₁ near −3.5 and a small ε₂.", "From 4.29 eV to 5.76 eV, ε₁ is negative for one polarisation and positive for another, and that is the widest of several such stretches. But to count as hyperbolic it has to be larger in size than ε₂ in both, and no such range is 0.05 eV wide. Within that stretch it comes nearest at 4.52 eV, where ε is 0.47 + 2.3i across c and −2.0 + 3.3i along c."]}, "run_times": {"this_property": ["r²SCAN single point with independent-particle optics (5 atoms, 250 k-points, 122 bands, k·p interpolation between the k-points): 54 s on 4 vCPUs (AMD EPYC)."]}}